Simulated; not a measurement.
{"formula": "VRu", "space_group": "P2/m", "property": "Mössbauer parameters", "of": {"nucleus": "99Ru"}, "method": {"name": "r²SCAN", "program": "dft", "known_error": "In our tests its isomer shifts missed 11 measured ones by 0.06 mm/s on average, of a range of 1.9."}, "notes": ["The parameters are for atoms at rest. Velocities are for the γ ray of 89.4 keV. The coupling is eQVzz, for the excited level's tabulated quadrupole moment Q of +231 mb (Stone, IAEA, INDC(NDS)-0833, 2021). A site's number counts its element's sites in the structure's order.", "The hyperfine field rests on the calculated magnetic order, leaves out its orbital and dipolar parts, which can be as large, and isn't given as a value. In our tests on two oxides, with parallel spins, it was 0.9 and 2.9 times the measured one.", "The isomer shift is against Ru metal, from the density at the nucleus by a straight line that is fitted to the measured shifts of 11 sites. Four of those are complex ions, which we calculated in salts of our own choice. We haven't compared this nucleus's calculated couplings with measured ones.", "The gradients are those of the magnetic state, whose order, uneven filling of the orbitals or slight distortion can give a site a gradient or an asymmetry that the structure's symmetry forbids.", "The remaining notes are on the crystal's structure and ground state.", "r²SCAN can give a metal moments that are too large, or that the real one lacks, and can choose the wrong order."], "caution": "The crystal's structure or ground state is in some doubt; see the notes after the results.", "structure": {"cell": {"a": 4.305, "b": 2.906, "c": 6.637, "beta": 103.88}, "sites": [["V", "1a", 0, 0, 0], ["V", "2m", 0.3688, 0, 0.6493], ["Ru", "1e", 0.5, 0.5, 0], ["Ru", "2n", 0.1144, 0.5, 0.3134]], "relaxed_in": "r²SCAN", "starting_structure": "a calculated one from the Alexandria database"}, "values": {"sites": {"Ru1": {"isomer_shift_mm_per_s": 0.04, "quadrupole_coupling_mm_per_s": 0.24, "Vzz_1e21_V_per_m2": 3.07, "asymmetry": 0.01, "Vzz_axis": "at 36° to its shortest bond (to V)", "contact_hyperfine_field_T": null}, "Ru2": {"isomer_shift_mm_per_s": 0.12, "quadrupole_coupling_mm_per_s": -0.18, "Vzz_1e21_V_per_m2": -2.39, "asymmetry": 0.42, "Vzz_axis": "at 76° to its shortest bond (to V)", "contact_hyperfine_field_T": null}}, "mean_isomer_shift_mm_per_s": 0.09}, "ground_state": {"method": "r²SCAN", "program": "dft", "energy_above_hull_meV_per_atom": 7, "magnetic_order": "antiferromagnetic"}, "notes_on_the_results": {"notes": ["At Ru1 the calculation gives a contact hyperfine field of zero.", "At Ru2 the calculation gives a contact hyperfine field of size 3.3 T.", "By Löwdin's projections, Ru1's d orbitals hold 7.34 electrons, and dxy + dx²−y² − (dxz + dyz)/2 − dz² is +0.06, with z along the axis of Vzz; Ru2's d orbitals hold 7.36 electrons, and dxy + dx²−y² − (dxz + dyz)/2 − dz² is −0.05, with z along the axis of Vzz. These counts move charge from anions to cations, so they compare only between sites with like neighbours, and to about 0.03 electron. A positive imbalance makes Vzz more positive, but uneven p orbitals, which aren't counted, often outweigh it.", "The remaining notes are on the crystal's structure and ground state.", "The crystal's relaxation began in space group Amm2 with 6 atoms in the primitive cell, and didn't keep that symmetry.", "Against the structure on which the magnetic orders were first compared, the lowest one's relaxation strains the crystal by up to 4.5% and shifts atoms by up to 0.13 Å."]}, "run_times": {"this_property": ["r²SCAN single point with electric field gradients, 2 runs (12 atoms, spin-polarised): 35 s (546 k-points) and 1.8 min (1,152 k-points) on 16 vCPUs (Intel Xeon).", "r²SCAN single point (12 atoms, 546 k-points, spin-polarised): 49 s on 16 vCPUs (Intel Xeon).", "Together these used 51 vCPU-minutes."]}}